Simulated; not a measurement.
{"formula": "MnAsS", "space_group": "P2_1/c", "property": "altermagnetism and spin splitting", "method": {"name": "r²SCAN", "program": "dft", "known_error": "Its classing of a given order agreed with a second analysis for all 137 antiferromagnets in our tests, so it is as sure as the calculated order and structure."}, "notes": ["These values belong to the calculated collinear order, which may well not be the real one, and another order would have others.", "In the calculated order, spins are opposed in all of the Mn–Mn pairs at 3.47 Å and in none at 4.02 Å. The real crystal's pattern can be another.", "The remaining notes are on the crystal's structure and ground state.", "r²SCAN can give a metal moments that are too large, or that the real one lacks, and can choose the wrong order.", "r²SCAN's large moments on Mn made several metals' volumes over 5% too large in our tests."], "caution": "The crystal's structure or ground state is in some doubt; see the notes after the results.", "values": {"is_altermagnet": false, "largest_spin_moment_within_a_sphere_μB": 3.83, "best_other_order_less_best_altermagnet_meV_per_magnetic_atom": -148}, "structure": {"cell": {"a": 6.141, "b": 6.208, "c": 6.192, "beta": 105.3}, "sites": [["Mn", "4e", 0.2292, 0.0093, 0.2341], ["As", "4e", 0.3489, 0.6199, 0.1482], ["S", "4e", 0.1636, 0.1068, 0.8313]], "relaxed_in": "r²SCAN", "starting_structure": "a calculated one from the Alexandria database"}, "ground_state": {"method": "r²SCAN", "program": "dft", "energy_above_hull_meV_per_atom": 231, "magnetic_order": "antiferromagnetic", "kind_of_order_is_decided_in_this_method": false}, "notes_on_the_results": {"notes": ["It isn't an altermagnet, since a translation takes one spin's atoms to the other's, which makes the two spins' bands the same at every k-point. Of the orders that were searched, the best altermagnet lies 148 meV per Mn higher. That compares the best order of each sort on the structure and k-points of the search's rougher runs, and so leaves out what each gains by relaxing.", "The remaining notes are on the crystal's structure and ground state.", "Another structure of this formula, one built by analogy with a form of CoAsS, in space group Pca2_1, lies 22 meV per atom below the crystal.", "The magnetic order is undecided, since the lowest states are too close to rank with confidence.", "Against the structure on which the magnetic orders were first compared, the lowest one's relaxation strains the crystal by up to 2.2% and shifts atoms by up to 0.06 Å."]}}